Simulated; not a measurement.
{"formula": "Li2Mg2(SO4)3", "space_group": "Pbcn", "property": "point defect", "of": {"defect": "Al on Mg's site"}, "method": {"name": "HSE06 supercell at one k-point, with the atoms held where r²SCAN left them after a search in PBEsol, and corrected for its size", "program": "VASP 6.6.1, with our DFT code for the band gap and the permittivities, and pydefect 0.10.1 for the correction"}, "notes": ["Charges from +1 to −1 were calculated, in a supercell of 76 atoms whose images lie 8.6 Å apart. There, at one mean-value k-point, away from Γ, VASP relaxed twelve defect structures with PBEsol, and then, with r²SCAN, the best at each charge that the defect held. A relaxation stops, often at its first step in the second functional, once it is predicted to gain under 4 meV more in the first or 8 meV in the second, and that gain is counted. One that runs out of steps may have up to 50 meV left. The size correction (after Kumagai and Oba) uses a static permittivity of 5.2 to 5.5 by axis.", "Only the nearest neighbours are listed, so longer bonds may be left out.", "The remaining notes are on the crystal's structure and ground state.", "The gap in r²SCAN is typically 20 to 30% too narrow, by our tests."], "caution": "Some of these results are doubtful; see the notes after them.", "values": {"host_band_gap_eV": 7.77, "stable_charges": [1, -1], "transition_levels": [{"charges": "+1/-1", "above_valence_band_eV": 5.14, "below_conduction_band_eV": 2.63}]}, "structure": {"cell": {"a": 12.143, "b": 8.56, "c": 8.707}, "sites": [["Li", "8d", 0.1808, 0.2146, 0.2233], ["Mg", "8d", 0.1106, 0.2542, 0.5417], ["S", "4c", 0, 0.4528, 0.25], ["S", "8d", 0.1484, 0.1049, 0.8953], ["O", "8d", 0.0353, 0.1483, 0.9305], ["O", "8d", 0.0629, 0.4535, 0.6412], ["O", "8d", 0.0786, 0.3491, 0.332], ["O", "8d", 0.16, 0.0672, 0.3925], ["O", "8d", 0.1819, 0.1671, 0.7432], ["O", "8d", 0.2226, 0.1697, 0.015]], "relaxed_in": "r²SCAN", "starting_structure": "a measured one from the Crystallography Open Database"}, "ground_state": {"method": "r²SCAN", "program": "our DFT code", "energy_above_hull_meV_per_atom": 0, "magnetic_order": "none"}, "notes_on_the_results": {"notes": ["VASP then ran HSE06 on three of the defect's structures and on the perfect cell, with the atoms held. Those are the states that were stable in r²SCAN or might become so, and the hybrid hasn't tested any other charge. The valence-band top is the perfect cell's highest level, moved by r²SCAN's step from its k-point to the true top, and the gap of 7.8 eV is HSE06's by our DFT code.", "As the Fermi level rises through the gap, the defect's charge goes from +1 to −1. (+1/−1) lies 5.14 eV above the valence-band top and 2.63 eV below the conduction-band bottom. It takes more than one electron at once (negative U), and there the charge 0 lies 1.17 eV higher.", "Counting from the valence-band top, the study from r²SCAN's energies, in the same gap, has (+1/−1) at 5.02 eV.", "At a charge of +1, it has 6 O at 1.88 to 2.00 Å, where Mg had 6 O at 2.00 to 2.15 Å. At a charge of −1, it has 5 O at 1.66 to 2.18 Å, where Mg had 6 O at 2.00 to 2.15 Å (of which 1 O is now 2.64 Å away), and one O atom has moved 1.2 Å away from the defect's site.", "At a charge of −1 at least one starting structure didn't settle, or rearranged the whole cell, and is left out.", "HSE06 often makes so wide a gap too narrow, by a few tenths of an eV or, in the widest, by over 2 eV, so levels may lie further from one edge or both than is given, and one just inside the true gap may be missed."], "on_the_method": {"known_error": "Twenty donors' levels were 0.13 eV from measured ones on average, but the eight deeper than 0.1 eV were 0.3 off and the worst 1.2."}}, "run_times": {"this_property": ["Our DFT code, r²SCAN single point (76 atoms, 18 k-points): 9 s on 16 vCPUs (AMD EPYC).", "Our DFT code, HSE06 single point (76 atoms, 8 k-points): 5.8 min on 32 vCPUs (Intel Xeon).", "Our DFT code, r²SCAN single point with band energies (76 atoms, 24 k-points, bands at 4 k-points): 12 s on 16 vCPUs (AMD EPYC).", "Our DFT code, r²SCAN DFPT Γ-point phonons, permittivity and Born charges with their ground state (76 atoms, 18 k-points, further k-points of its own for the field's response): 9.7 min on 16 vCPUs (Intel Xeon).", "pydefect, finite-size charge corrections, 13 runs: 2 to 3 s each on 4 vCPUs (AMD EPYC), summing to 31 s.", "Its runs, timed or not, include those on the perfect crystal, and the semilocal search for the defect's structures."]}}